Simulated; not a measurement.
{"formula": "Hf3Ti2Rh3", "space_group": "Immm", "property": "altermagnetism and spin splitting", "method": {"name": "r²SCAN", "program": "dft", "known_error": "Its classing of a given order agreed with a second analysis for all 137 antiferromagnets in our tests, so it is as sure as the calculated order and structure."}, "notes": ["In the calculated order, spins are opposed in half of the Ti–Ti pairs at 2.78 Å and in all at 3.36 Å. The real crystal's pattern can be another.", "The values leave out spin–orbit coupling.", "The remaining notes are on the crystal's structure and ground state.", "r²SCAN can give a metal moments that are too large, or that the real one lacks, and can choose the wrong order."], "caution": "The crystal's structure or ground state is in some doubt; see the notes after the results.", "values": {"is_altermagnet": false, "largest_spin_moment_within_a_sphere_μB": 0.6}, "structure": {"cell": {"a": 3.362, "b": 4.41, "c": 18.516}, "sites": [["Hf", "2a", 0, 0, 0], ["Hf", "4j", 0.5, 0, 0.3754], ["Ti", "4i", 0, 0, 0.2437], ["Rh", "2c", 0.5, 0.5, 0], ["Rh", "4j", 0.5, 0, 0.1209]], "relaxed_in": "r²SCAN", "starting_structure": "a calculated one from the Alexandria database"}, "ground_state": {"method": "r²SCAN", "program": "dft", "energy_above_hull_meV_per_atom": 28, "magnetic_order": "antiferromagnetic"}, "notes_on_the_results": {"notes": ["It isn't an altermagnet, since a translation takes one spin's atoms to the other's, which makes the two spins' bands the same at every k-point. None of the orders that were searched is one.", "The remaining notes are on the crystal's structure and ground state.", "Another structure of this formula, one built by analogy with a form of Hf₃Ti₂Ga₃, in space group P6_3/mcm, lies 26 meV per atom below the crystal.", "In its magnetic order, a distortion shifts atoms by up to 0.03 Å, which is averaged out in the structure that is given."]}}